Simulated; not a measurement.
{"formula": "Nb2V2W3", "space_group": "C2/m", "property": "relaxed structure and formation energy", "method": {"name": "r²SCAN", "program": "our DFT code", "known_error": "On alloys and other crystals with few anions or none in our tests, it missed measured formation enthalpies by 0.05 eV per atom and volumes by 1.5% on average. Its competing phases and elements may have used any of our builds. Put on one zero, their energies agreed within 0.13 meV per atom in nine of ten, but about one magnetic run in fifty ended in another state."}, "notes": ["A learned potential took the relaxation's first steps, and DFT finished it. No distortion of lower symmetry was looked for, except any that an order of spins or orbitals brings, so the crystal may be unstable against one.", "The values with spin–orbit coupling rest on a further run, with no atom moved. All the others leave it out. In our tests on six compounds, our DFT code and VASP differed by 0.01 eV per atom on average in the coupling's effect on the formation energy.", "The hull is built from a list of measured and predicted phases of these elements, in the same method. Most of those were relaxed by a learned potential and then loosely by DFT, which in a few left the potential's cell as it was.", "In our tests the cohesive energies of 22 transition metals missed by 0.4 eV per atom on average, and a compound carries its elements' errors in proportion.", "The states at the Fermi level are averaged over about 0.1 eV.", "A label such as W1 counts that element's sites, in the structure's order.", "The formation energy is relative to bcc Nb, bcc V and bcc W.", "Our list of phases has no other structure of this formula, so none was compared."], "values": {"formation_energy_eV_per_atom": -0.014, "energy_above_hull_meV_per_atom": 68, "cohesive_energy_eV_per_atom": 6.6, "band_gap_eV": 0.0, "states_at_fermi_level_per_eV_per_atom": 0.91, "unenhanced_sommerfeld_coefficient_mJ_per_K2_per_mol_of_atoms": 2.15, "density_g_per_cm3": 12.65, "volume_Å3_per_atom": 15.74, "magnetic_order": "none", "formation_energy_with_spin_orbit_eV_per_atom": -0.002, "band_gap_with_spin_orbit_eV": 0.0, "states_at_fermi_level_with_spin_orbit_per_eV_per_atom": 0.9, "dimensions_of_bonding": 3, "is_polar": false, "nearest_neighbours_Å": {"W–W": 2.67, "V–W": 2.68, "Nb–W": 2.72}, "neighbours": {"Nb": "7 W at 2.72 to 3.11 Å, 4 V (2 at 2.76, 1 at 3.07 and 1 at 3.13 Å) and 3 Nb (2 at 3.16 and 1 at 3.21 Å)", "V": "6 W (4 at 2.68 to 2.71 and 2 at 3.18 to 3.21 Å), 4 V (2 at 2.73 and 2 at 3.16 Å) and 4 Nb (2 at 2.76, 1 at 3.07 and 1 at 3.13 Å)", "W1": "6 V (4 at 2.68 and 2 at 3.21 Å), 4 Nb at 2.72 Å and 4 W (2 at 3.14 and 2 at 3.16 Å)", "W2": "6 W (2 at 2.67 and 4 at 3.14 to 3.28 Å), 3 V (2 at 2.71 and 1 at 3.18 Å) and 5 Nb (2 at 2.78, 2 at 2.79 and 1 at 3.11 Å)"}, "lowest_mixture_of_other_formulas": [{"formula": "Nb2V3W", "space_group": "R-3m", "share_of_atoms": 0.367, "formation_energy_eV_per_atom": -0.089, "structure_is_from": "Alexandria"}, {"formula": "NbW", "space_group": "Fd-3m", "share_of_atoms": 0.327, "formation_energy_eV_per_atom": -0.058, "structure_is_from": "OQMD"}, {"formula": "VW2", "space_group": "I4/mmm", "share_of_atoms": 0.306, "formation_energy_eV_per_atom": -0.096, "structure_is_from": "OQMD"}], "energy_above_that_mixture_meV_per_atom": 68}, "structure": {"cell": {"a": 10.005, "b": 3.16, "c": 7.05, "beta": 98.65}, "sites": [["Nb", "4i", 0.427, 0, 0.2815], ["V", "4i", 0.2911, 0, 0.8614], ["W", "2a", 0, 0, 0], ["W", "4i", 0.1478, 0, 0.4265]], "relaxed_in": "r²SCAN", "before_relaxation": {"source": "a calculated one from the Alexandria database", "space_group": "C2/m", "cell": {"a": 10.049, "b": 3.177, "c": 7.104, "beta": 98.59}, "sites": [["Nb", "4i", 0.4264, 0, 0.2817], ["V", "4i", 0.2911, 0, 0.8611], ["W", "2a", 0, 0, 0], ["W", "4i", 0.1475, 0, 0.426]]}}, "notes_on_the_results": {"notes": ["No lower state came from starting with parallel or opposed spins."]}, "run_times": {"relaxation_and_ground_state": ["The learned potential PET-OMat, first guess at the structure, which DFT may not use (7 atoms): 8 s on 4 vCPUs (Intel Xeon).", "Our DFT code, r²SCAN single point, 8 runs (7 atoms): from 7 s (384 k-points, light settings) to 50 s (324 k-points, spin-polarised, light settings) on 4 vCPUs, summing to 2.9 min.", "Our DFT code, r²SCAN single point, 5 runs: from 9 s (7 atoms, 960 k-points) to 22 s (14 atoms, 192 k-points, spin-polarised, light settings) on 16 vCPUs (AMD EPYC), summing to 80 s.", "Our DFT code, r²SCAN relaxation, 2 runs (7 atoms, 6 steps): 10 s (384 k-points) and 20 s (960 k-points) on 16 vCPUs (AMD EPYC).", "Our DFT code, r²SCAN single point with band energies (7 atoms, 450 k-points, bands at 514 k-points): 12 s on 16 vCPUs (AMD EPYC).", "Our DFT code, r²SCAN single point with density of states (7 atoms, 180 k-points, 1,440-point k-mesh for the density of states): 6 s on 16 vCPUs (Intel Xeon).", "Our DFT code, r²SCAN+SOC single point with density of states (7 atoms, 180 k-points, 1,440-point k-mesh for the density of states): 23 s on 16 vCPUs (AMD EPYC).", "Together these used 53 vCPU-minutes."]}}